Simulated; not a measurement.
{"formula": "Ba6Co25S27", "space_group": "P-1", "property": "Bader charges", "method": {"name": "r²SCAN, with Bader's analysis of the density", "program": "our DFT code", "known_error": "In our tests on over 100 crystals, our DFT code's and VASP's mean charges of an element differed by 0.01 e in the median, and by about 0.3 e at most, in perchlorates, where our DFT code's match a calculation with all the electrons."}, "notes": ["Sites are numbered by element in the order of the structure's list, and are given only where an element's atoms differ by 0.05 e or more.", "A Bader charge is not an oxidation state: in a salt it's usually smaller, and in an alloy it also counts how the atoms share the space.", "Our own script averages the atoms' charges, and gives any maximum of the density on a bond between two like atoms of a non-metal or metalloid to those atoms.", "The remaining notes are on the crystal's structure and ground state.", "r²SCAN's large moments can open a gap in a chalcogenide or pnictide of Fe, Co or Ni that is really a metal, as FeSe is, though a real gap may also be over twice as wide.", "r²SCAN can choose the wrong magnetic order, or give one to a crystal that really has none.", "r²SCAN puts the magnetic metals Cr, Fe and Co too low in energy beside many of their compounds, so this crystal's energy above the hull may be too high."], "values": {"mean_charges_e": {"Ba": 1.49, "Co": 0.72, "S": -0.99}, "charges_of_unlike_sites_e": {"Co1": 0.78, "Co2": 0.71, "Co3": 0.71, "Co4": 0.78, "Co5": 0.73, "Co6": 0.67, "Co7": 0.75, "Co8": 0.73, "Co9": 0.67, "Co10": 0.71, "Co11": 0.71, "Co12": 0.68, "Co13": 0.7, "S1": -1.41, "S2": -0.85, "S3": -0.86, "S4": -1.0, "S5": -0.98, "S6": -0.83, "S7": -0.95, "S8": -0.99, "S9": -1.08, "S10": -1.1, "S11": -1.1, "S12": -1.09, "S13": -0.91, "S14": -0.96}, "mean_basin_volumes_Å3": {"Ba": 25.2, "Co": 11.8, "S": 22.5}}, "structure": {"cell": {"a": 10.113, "b": 10.195, "c": 10.224, "alpha": 90.34, "beta": 90.41, "gamma": 90.46}, "sites": [["Ba", "2i", 0.1942, 0.495, 0.4968], ["Ba", "2i", 0.499, 0.5015, 0.1958], ["Ba", "2i", 0.4987, 0.8049, 0.5038], ["Co", "1a", 0, 0, 0], ["Co", "2i", 0.1231, 0.1282, 0.3701], ["Co", "2i", 0.1264, 0.1308, 0.6373], ["Co", "2i", 0.1271, 0.3569, 0.1292], ["Co", "2i", 0.1268, 0.6324, 0.1305], ["Co", "2i", 0.1392, 0.3505, 0.8635], ["Co", "2i", 0.1386, 0.6481, 0.8703], ["Co", "2i", 0.1404, 0.871, 0.3546], ["Co", "2i", 0.1409, 0.8658, 0.6481], ["Co", "2i", 0.3554, 0.8595, 0.1265], ["Co", "2i", 0.357, 0.1374, 0.8699], ["Co", "2i", 0.3623, 0.875, 0.8695], ["Co", "2i", 0.3651, 0.1242, 0.1301], ["S", "1h", 0.5, 0.5, 0.5], ["S", "2i", 0.0007, 0.9988, 0.2374], ["S", "2i", 0.0047, 0.7652, 0.0021], ["S", "2i", 0.0062, 0.5002, 0.7542], ["S", "2i", 0.0073, 0.7544, 0.4983], ["S", "2i", 0.2361, 0.0003, 0.9978], ["S", "2i", 0.2426, 0.0009, 0.5018], ["S", "2i", 0.2444, 0.4984, 0.9999], ["S", "2i", 0.2709, 0.2681, 0.2709], ["S", "2i", 0.279, 0.7187, 0.2762], ["S", "2i", 0.2824, 0.2752, 0.7169], ["S", "2i", 0.2846, 0.72, 0.7243], ["S", "2i", 0.4995, 0.7591, 0.9955], ["S", "2i", 0.4991, 0.9944, 0.2441]], "relaxed_in": "r²SCAN", "starting_structure": "a measured one from the Crystallography Open Database"}, "ground_state": {"method": "r²SCAN", "program": "our DFT code", "energy_above_hull_meV_per_atom": 63, "magnetic_order": "ferrimagnetic"}, "notes_on_the_results": {"notes": ["The remaining notes are on the crystal's structure and ground state.", "The crystal's relaxation began in space group Pm-3m with 58 atoms in the primitive cell, and didn't keep that symmetry."]}, "run_times": {"this_property": ["Our DFT code, r²SCAN single point with Bader charges (58 atoms, 36 k-points, spin-polarised): 8.8 min on 16 vCPUs (AMD EPYC)."]}}